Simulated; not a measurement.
{"formula": "Ag5SbTe6", "space_group": "C2/m", "property": "band gap", "method": {"name": "HSE06, without phonons or spin–orbit coupling, but for the values that name the coupling", "program": "dft", "known_error": "In our tests HSE06 closed several narrow gaps, of up to 0.3 eV, and an optical one of 0.75 eV. A zero can also be false where the real crystal has a lower symmetry."}, "notes": ["The calculation keeps the crystal's symmetry, so it could miss a gap that needs orbitals or charges to order, or atoms to pair."], "structure": {"cell": {"a": 7.198, "b": 12.454, "c": 7.222, "beta": 110.05}, "sites": [["Ag", "2a", 0, 0, 0], ["Ag", "4g", 0, 0.3442, 0], ["Ag", "4h", 0, 0.1706, 0.5], ["Sb", "2d", 0, 0.5, 0.5], ["Te", "4i", 0.2314, 0, 0.738], ["Te", "8j", 0.2449, 0.3297, 0.764]], "relaxed_in": "r²SCAN+rVV10", "starting_structure": "a calculated one from the Alexandria database"}, "values": {"band_gap_eV": 0.0, "band_gap_with_spin_orbit_eV": 0.0}, "ground_state": {"method": "r²SCAN+rVV10", "program": "dft", "energy_above_hull_meV_per_atom": 25, "band_gap_eV": 0.0, "band_gap_with_spin_orbit_eV": 0.0, "magnetic_order": "none"}, "notes_on_the_results": {"notes": ["When HSE06 is made self-consistent with spin–orbit coupling, there is still no gap."]}, "run_times": {"this_property": ["HSE06 single point with band energies (12 atoms, 63 k-points, bands at 13 k-points): 73 s on 16 vCPUs (Intel Xeon).", "HSE06 single point (12 atoms, 63 k-points): 32 s on 16 vCPUs (Intel Xeon).", "r²SCAN+SOC single point with band energies (12 atoms, 100 k-points, with a search for the band edges over many further k-points): 87 s on 16 vCPUs (Intel Xeon).", "HSE06+SOC single point with band energies (12 atoms, 63 k-points, bands at 4 k-points): 3.3 min on 32 vCPUs (AMD EPYC).", "r²SCAN single point (12 atoms, 32 k-points): 17 s on 4 vCPUs (Intel Xeon).", "r²SCAN single point (12 atoms, 288 k-points): 20 s on 16 vCPUs (Intel Xeon).", "r²SCAN single point with band energies (12 atoms, 160 k-points, bands at 241 k-points): 41 s on 16 vCPUs (Intel Xeon).", "Together these used 2.9 vCPU-hours."]}}